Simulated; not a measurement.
{"formula": "Zr2NiPdSn2", "space_group": "Pm", "property": "electric field gradients and quadrupole couplings", "method": {"name": "r²SCAN", "program": "our DFT code", "known_error": "In our tests on 74 crystals, 83 quadrupole couplings of various elements lay typically 10% from the measured ones, and within 25% four times in five, though small ones can be far off."}, "notes": ["The gradients are for atoms at rest. Vzz is the tensor's principal value of largest size. A coupling is the size of eQVzz/h, for the isotope's tabulated quadrupole moment Q (Stone, IAEA, INDC(NDS)-0833, 2021). A site's number counts its element's sites in the structure's order.", "Spin–orbit coupling is left out, which can move the gradients at and beside Sn. In our tests it moved some heavy elements' by next to nothing, and Bi's in Bi₂Se₃ by over half.", "The gradient at Ni1, Ni2, Ni3 and Ni4 is less sure than the known error says. In our repeats of gradients over 0.3 × 10²¹ V/m² that passed our other checks, our DFT code's and VASP's sizes differed by over a quarter at 17 of 48 sites of Ni and 12 of 44 of Ir, against 4% of all others.", "The remaining notes are on the crystal's structure and ground state.", "In an intermetallic compound, boride, carbide or silicide of a transition metal, the gap in r²SCAN can be too wide as well as too narrow."], "caution": "Some of these results are doubtful; see the notes after them.", "structure": {"cell": {"a": 7.651, "b": 4.408, "c": 14.629, "beta": 99.86}, "sites": [["Zr", "1a", 0, 0, 0], ["Zr", "1a", 0.2418, 0, 0.7486], ["Zr", "1a", 0.4896, 0, 0.4895], ["Zr", "1a", 0.7511, 0, 0.2488], ["Zr", "1b", 0.2361, 0.5, 0.2468], ["Zr", "1b", 0.4826, 0.5, 0.9946], ["Zr", "1b", 0.7398, 0.5, 0.7447], ["Zr", "1b", 0.9898, 0.5, 0.4891], ["Ni", "1a", 0.0559, 0, 0.1852], ["Ni", "1a", 0.3019, 0, 0.9342], ["Ni", "1a", 0.8049, 0, 0.43], ["Ni", "1b", 0.3021, 0.5, 0.4294], ["Pd", "1a", 0.5522, 0, 0.6812], ["Pd", "1b", 0.0531, 0.5, 0.682], ["Pd", "1b", 0.5551, 0.5, 0.1842], ["Pd", "1b", 0.8046, 0.5, 0.9346], ["Sn", "1a", 0.1186, 0, 0.3701], ["Sn", "1a", 0.3619, 0, 0.1207], ["Sn", "1a", 0.6102, 0, 0.8729], ["Sn", "1a", 0.8644, 0, 0.6132], ["Sn", "1b", 0.1211, 0.5, 0.8729], ["Sn", "1b", 0.3623, 0.5, 0.6129], ["Sn", "1b", 0.6169, 0.5, 0.3729], ["Sn", "1b", 0.8735, 0.5, 0.1239]], "relaxed_in": "r²SCAN", "starting_structure": "a calculated one from the Open Quantum Materials Database"}, "values": {"sites": {"Zr1": {"Vzz_1e21_V_per_m2": 0.29, "asymmetry": 0.34, "isotope": "91Zr", "quadrupole_coupling_size_MHz": 1.23, "highest_NQR_line_MHz": 0.36}, "Zr2": {"Vzz_1e21_V_per_m2": 0.48, "asymmetry": 0.36, "isotope": "91Zr", "quadrupole_coupling_size_MHz": 2.06, "highest_NQR_line_MHz": 0.603}, "Zr3": {"Vzz_1e21_V_per_m2": -0.48, "asymmetry": 0.72, "isotope": "91Zr", "quadrupole_coupling_size_MHz": 2.04, "highest_NQR_line_MHz": 0.566}, "Zr4": {"Vzz_1e21_V_per_m2": 0.35, "asymmetry": 0.64, "isotope": "91Zr", "quadrupole_coupling_size_MHz": 1.5, "highest_NQR_line_MHz": 0.42}, "Zr5": {"Vzz_1e21_V_per_m2": -0.32, "asymmetry": 0.54, "isotope": "91Zr", "quadrupole_coupling_size_MHz": 1.36, "highest_NQR_line_MHz": 0.387}, "Zr6": {"Vzz_1e21_V_per_m2": -0.49, "asymmetry": 0.63, "isotope": "91Zr", "quadrupole_coupling_size_MHz": 2.09, "highest_NQR_line_MHz": 0.588}, "Zr7": {"Vzz_1e21_V_per_m2": 0.28, "asymmetry": 0.68, "isotope": "91Zr", "quadrupole_coupling_size_MHz": 1.18, "highest_NQR_line_MHz": 0.33}, "Zr8": {"Vzz_1e21_V_per_m2": -0.3, "asymmetry": 0.25, "isotope": "91Zr", "quadrupole_coupling_size_MHz": 1.28, "highest_NQR_line_MHz": 0.379}, "Ni1": {"Vzz_1e21_V_per_m2": 0.137, "asymmetry": 1.0, "isotope": "61Ni", "quadrupole_coupling_size_MHz": 0.535, "highest_NQR_line_MHz": 0.309}, "Ni2": {"Vzz_1e21_V_per_m2": -0.194, "asymmetry": 0.7, "Vzz_axis": "along its bonds to Sn and Zr", "isotope": "61Ni", "quadrupole_coupling_size_MHz": 0.761, "highest_NQR_line_MHz": 0.41}, "Ni3": {"Vzz_1e21_V_per_m2": -0.64, "asymmetry": 0.31, "Vzz_axis": "along its bonds to Sn and Zr", "isotope": "61Ni", "quadrupole_coupling_size_MHz": 2.49, "highest_NQR_line_MHz": 1.27}, "Ni4": {"Vzz_1e21_V_per_m2": -0.63, "asymmetry": 0.25, "Vzz_axis": "along its bonds to Sn and Zr", "isotope": "61Ni", "quadrupole_coupling_size_MHz": 2.47, "highest_NQR_line_MHz": 1.25}, "Pd1": {"Vzz_1e21_V_per_m2": null}, "Pd2": {"Vzz_1e21_V_per_m2": null}, "Pd3": {"Vzz_1e21_V_per_m2": null}, "Pd4": {"Vzz_1e21_V_per_m2": null}, "Sn1": {"Vzz_1e21_V_per_m2": 0.83, "asymmetry": 0.9}, "Sn2": {"Vzz_1e21_V_per_m2": 1.78, "asymmetry": 0.48}, "Sn3": {"Vzz_1e21_V_per_m2": -1.7, "asymmetry": 0.6}, "Sn4": {"Vzz_1e21_V_per_m2": 1.03, "asymmetry": 0.46}, "Sn5": {"Vzz_1e21_V_per_m2": -1.15, "asymmetry": 0.55}, "Sn6": {"Vzz_1e21_V_per_m2": 0.49, "asymmetry": 0.87}, "Sn7": {"Vzz_1e21_V_per_m2": -1.6, "asymmetry": 0.25}, "Sn8": {"Vzz_1e21_V_per_m2": -1.89, "asymmetry": 0.03}}}, "ground_state": {"method": "r²SCAN", "program": "our DFT code", "energy_above_hull_meV_per_atom": 11, "magnetic_order": "none"}, "notes_on_the_results": {"notes": ["In 10²¹ V/m², Vzz comes out as +0.41 (asymmetry 0.13) at Pd1, +0.6 (asymmetry 0.08) at Pd2, −0.26 (asymmetry 0.65) at Pd3 and +0.49 (asymmetry 0.21) at Pd4. That isn't given as a value, since it's what is left of large parts that cancel, on which our codes have disagreed.", "By Löwdin's projections, Ni2's d orbitals hold 8.84 electrons, and dxy + dx²−y² − (dxz + dyz)/2 − dz² is 0.00, with z along the axis of Vzz; Ni3's d orbitals hold 8.85 electrons, and dxy + dx²−y² − (dxz + dyz)/2 − dz² is −0.01, with z along the axis of Vzz; Ni4's d orbitals hold 8.85 electrons, and dxy + dx²−y² − (dxz + dyz)/2 − dz² is −0.01, with z along the axis of Vzz. These counts move charge from anions to cations, so they compare only between sites with like neighbours, and to about 0.03 electron. A positive imbalance makes Vzz more positive, but uneven p orbitals, which aren't counted, often outweigh it.", "Where the asymmetry is near 1, Vzz's sign and axis say little."]}, "run_times": {"this_property": ["Our DFT code, r²SCAN single point with electric field gradients (24 atoms, 84 k-points): 51 s on 16 vCPUs (AMD EPYC).", "Our DFT code, r²SCAN single point (24 atoms, 84 k-points): 67 s on 16 vCPUs (AMD EPYC).", "Together these used 31 vCPU-minutes."]}}